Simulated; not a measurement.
{"formula": "C10H18N2O8Zn", "space_group": "P2_1/c", "property": "band gap under pressure", "method": {"name": "r²SCAN+rVV10, from cells of slightly less and more volume with the shape and atoms relaxed, at 0 K", "program": "dft", "known_error": "In our tests of r²SCAN on nine mostly stiff crystals without moments, the gap's dE/d ln V was on average 1.0 eV from the measured one and its dE/dP 7 meV per GPa, though a soft crystal's error per GPa can be many times that."}, "notes": ["Its molecules, chains or layers are only weakly bound to one another, so the modulus, and any slope per GPa, is rough.", "The remaining notes are on the crystal's structure and ground state.", "The gap in r²SCAN+rVV10 is typically 20 to 30% too narrow, by our tests."], "caution": "Some of these results are doubtful; see the notes after them.", "values": {"gap_slope_with_pressure_meV_per_GPa": -23.8, "gap_slope_with_log_volume_eV": 0.45, "least_direct_gap_slope_with_log_volume_eV": 0.55, "hydrostatic_bulk_modulus_GPa": 19.0}, "structure": {"cell": {"a": 8.327, "b": 11.795, "c": 7.905, "beta": 114.98}, "sites": [["N", "4e", 0.4272, 0.2171, 0.0264], ["H", "4e", 0.1146, 0.7065, 0.5533], ["H", "4e", 0.1226, 0.6594, 0.745], ["H", "4e", 0.162, 0.2411, 0.9423], ["H", "4e", 0.3265, 0.1233, 0.4184], ["H", "4e", 0.3104, 0.6843, 0.2906], ["H", "4e", 0.374, 0.6289, 0.5176], ["H", "4e", 0.4514, 0.563, 0.364], ["H", "4e", 0.4686, 0.6216, 0.8747], ["H", "4e", 0.5286, 0.1601, 0.4082], ["Zn", "2a", 0, 0, 0], ["C", "4e", 0.0077, 0.0352, 0.3829], ["C", "4e", 0.0345, 0.5785, 0.9665], ["C", "4e", 0.2677, 0.1774, -0.0042], ["C", "4e", 0.418, 0.6437, 0.4075], ["C", "4e", 0.4541, 0.1646, 0.4932], ["O", "4e", 0.0183, 0.0802, 0.2449], ["O", "4e", 0.0773, 0.6731, 0.9265], ["O", "4e", 0.1451, 0.6391, 0.6349], ["O", "4e", 0.239, 0.0771, 0.0234]], "relaxed_in": "r²SCAN+rVV10", "starting_structure": "a measured one from the Crystallography Open Database"}, "ground_state": {"method": "r²SCAN+rVV10", "program": "dft", "energy_above_hull_meV_per_atom": 180, "band_gap_eV": 3.38, "magnetic_order": "none"}, "notes_on_the_results": {"notes": ["With 2% less and more volume (steps of 0.02 in ln V), and the shape and atoms relaxed, the pressure changes by +0.41 and −0.35 GPa, which is a bulk modulus of 19.0 GPa. Each 1% of volume changes a by 0.27%, b by 0.37% and c by 0.16%, and the angles too.", "The r²SCAN+rVV10 gap changes by −11 meV when squeezed and by +7 meV when stretched, so dE/d ln V is 0.45 eV and dE/dP is −23.8 meV per GPa.", "The least direct gap changes by −11 meV when squeezed and by +11 meV when stretched, so its dE/d ln V is 0.55 eV and its dE/dP is −29.0 meV per GPa.", "A slope of under 1 eV in the volume is within the method's error, so even its sign is unsure.", "The remaining notes are on the crystal's structure and ground state.", "The crystal's relaxation moved far from the starting structure.", "Its volume ends 5% smaller than in the measured structure from which it began. The calculation leaves out thermal and zero-point expansion."]}, "run_times": {"this_property": ["r²SCAN+rVV10 relaxation in a fixed cell, 9 runs (78 atoms, 60 k-points): from 27 s (1 step) to 1.9 min (10 steps) on 16 vCPUs (AMD EPYC), summing to 10 min.", "r²SCAN+rVV10 single point with band energies, 3 runs (78 atoms, 20 k-points): from 15 s (bands at 17 k-points) to 18 s (bands at 16 k-points) on 16 vCPUs (AMD EPYC), summing to 50 s.", "Together these used 3.0 vCPU-hours."]}}